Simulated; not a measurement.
{"material": "amorphous SiO₂/largely crystalline HfO₂ with an oxide layer of 75% Ta and 25% Nb", "family": "dipole layers between amorphous silica and largely crystalline hafnia", "design": {"dopant": "Ta", "codopant": "Nb", "share": 25}, "added_cations_1e14_per_cm2": {"Nb": 1.81, "Ta": 5.44}, "method": "Learned potentials made this structure. NEP89 quenched the two films, and PET-MAD relaxed them, and then, with every mass set to 25 u, melted the middle of the stack at 5000 K, held it at 3200 K for 4.5 ps, cooled it to 1400 K in 9 ps and then to 100 K, and relaxed it. r²SCAN at 500 eV (PAW, Γ point, dipole correction) then relaxed it for up to 12 steps, towards 0.12 eV/Å. Atoms tagged 0 stayed where the potentials put them, and those tagged 2 moved as one body. The undoped stacks' and crystalline oxides' values were calculated beforehand in the DFT code, with the same PAW files. A threshold shift is the vacuum step of a blank, which is the same stack with a layer of HfO₂, less this stack's.", "check_against_measurements": "This method missed its check: for six elements, differences between mean shifts were 0.32 V off, where 0.25 was allowed and predicting no change gives 0.44. That supports a large change's direction, and not its size. The other quantities are unchecked. No measured shift was compared for Nb.", "limits": "There is no silicon channel, gate metal or fixed charge, and the layer was put at the interface by hand. The potentials have no explicit long-range electrostatics. PET-MAD's energies favour large dipoles more than r²SCAN's do, so it probably exaggerates differences between layers. The slab's free faces can set its gap. The melt's height is fixed by an assumed volume for each oxide, which the added thickness mostly repeats.", "note": "This is one small glass. Its step scatters from glass to glass by 0.6 to 1.2 V, depending on the layer, so only the mean of many is a prediction. A state's shares are as the DFT code divides it among the atoms, and another division would give other shares.", "zero_of_the_shifts": "The blank only adds HfO₂ to HfO₂, which should shift nothing, yet its vacuum step lies 0.26 ± 0.05 V from that of the stack with no layer, for an unknown cause. So the zero of these shifts is unsure by about that much, and those from the blank were mostly more negative than the measured ones. This layer's mean shift is negative from the blank and positive from the stack with no layer, so the calculation doesn't show which way it moves a threshold.", "threshold_shift_of_all_cells_V": {"mean": -0.196, "standard_error": 0.076, "cells": 127, "mean_from_the_stack_with_no_layer": 0.067}, "r2SCAN": {"vacuum_step_hafnia_less_silica_eV": -0.968, "slab_gap_eV": 3.476, "highest_filled_state_shares": {"O": 0.95, "Si": 0.0, "Hf": 0.05, "Ta": 0.0, "Nb": 0.0}, "lowest_empty_state_shares": {"O": 0.32, "Si": 0.0, "Hf": 0.07, "Ta": 0.0, "Nb": 0.6}, "threshold_shift_V": -0.709, "largest_force_left_eV_per_angstrom": 0.202, "dopants": {"Nb": {"effective_coordination_number": 4.62, "oxygen_bond_angstrom": 1.902, "share_of_its_oxygens_on_Si": 0.1, "share_of_its_oxygens_on_Hf": 0.6}, "Ta": {"effective_coordination_number": 4.64, "oxygen_bond_angstrom": 1.91, "share_of_its_oxygens_on_Si": 0.3, "share_of_its_oxygens_on_Hf": 0.35}}, "Si_O_Si_bridges": 42, "oxygens_on_one_Si": 11, "O_O_bonds": 0}, "structure_from_the_learned_potentials": {"cell_angstrom": [10.5, 10.5, 30.0], "elements": "O O O O Si O O Si Si Si O O Si O O O O Si Si O O O O O Si Si O Si O O O O O Si Si Si O Si Si Si Si O O O O O O Si O O O O O O O O O O Si Si Si O O Si O O Si O O O Si O O O Hf O O Hf O O O Hf O O Hf O Hf Hf O O O O Hf Hf Hf O O O Hf Hf O O O O O O O Hf Hf Hf Hf O O Hf Hf O O O O Hf O O Hf Hf O Hf O Hf O O O Hf O O O O O O Hf O O O O O O O Ta Ta O O O O O O Ta O Nb Nb O O O Ta O O O O O O Ta O Ta O", "tags": "0100101111100111011011101001101010000000011100100110101000010000011011102121121212222122211211122112222222111111122211111211211212121212222212111111111111111111111111111111", "positions_angstrom": [[6.782, 2.084, 7.657], [8.111, 8.308, 11.055], [2.41, 1.189, 8.454], [6.141, 0.869, 5.417], [0.357, 9.118, 13.522], [6.708, 7.78, 6.685], [5.178, 6.762, 15.395], [1.038, 2.7, 11.482], [10.357, 5.134, 9.946], [6.225, 6.958, 14.185], [2.363, 3.398, 12.097], [4.824, 8.987, 5.538], [7.979, 6.825, 7.103], [4.809, 2.161, 12.051], [4.839, 6.046, 10.143], [3.074, 6.692, 11.939], [10.348, 5.186, 8.339], [2.455, 0.407, 9.878], [8.451, 7.258, 10.016], [9.706, 1.882, 8.059], [1.483, 1.312, 10.789], [10.422, 10.322, 12.574], [8.856, 5.723, 10.336], [5.014, 4.557, 7.854], [5.181, 0.783, 11.295], [10.426, 5.354, 6.723], [1.465, 5.712, 6.272], [1.492, 6.609, 12.156], [2.036, 9.376, 9.538], [2.702, 5.34, 8.549], [0.833, 6.151, 10.748], [10.083, 3.88, 6.167], [10.458, 2.412, 12.655], [9.359, 0.531, 8.894], [7.016, 2.098, 6.044], [4.957, 0.007, 6.145], [5.346, 5.989, 5.595], [6.513, 0.741, 8.514], [1.21, 9.049, 8.177], [5.143, 7.518, 6.205], [9.977, 2.309, 6.513], [5.522, 7.136, 12.697], [1.033, 8.081, 12.518], [0.247, 3.655, 10.425], [9.336, 6.486, 6.228], [7.905, 10.429, 8.532], [3.847, 0.201, 10.62], [2.366, 6.455, 7.422], [0.948, 1.643, 6.178], [4.146, 9.354, 15.744], [6.166, 1.083, 10.048], [7.331, 5.355, 7.293], [9.574, 8.445, 14.273], [8.602, 1.874, 5.704], [3.926, 3.585, 10.067], [1.222, 7.476, 7.967], [6.362, 3.542, 5.644], [3.753, 7.246, 7.068], [2.174, 0.802, 6.858], [4.582, 6.202, 11.773], [5.979, 4.816, 6.574], [10.334, 9.829, 8.452], [5.356, 10.391, 7.743], [4.13, 4.898, 9.17], [1.809, 9.721, 6.83], [2.394, 6.811, 15.867], [3.931, 3.431, 11.694], [3.577, 0.885, 6.038], [9.18, 0.949, 10.475], [4.711, 4.686, 12.356], [8.33, 9.349, 14.799], [8.545, 7.534, 8.423], [7.556, 5.431, 22.756], [3.099, 4.131, 14.734], [2.305, 6.55, 23.053], [9.348, 4.09, 20.899], [5.895, 3.874, 20.562], [9.307, 1.299, 23.054], [7.289, 1.323, 18.83], [7.554, 7.958, 22.564], [7.776, 4.128, 18.868], [4.055, 3.967, 24.153], [4.046, 2.71, 22.57], [5.805, 7.923, 24.516], [2.304, 1.302, 23.054], [7.677, 6.611, 18.993], [5.807, 6.549, 23.048], [4.054, 9.216, 24.151], [2.308, 5.116, 24.583], [7.248, 5.717, 14.058], [3.756, 1.705, 16.633], [0.552, 7.957, 22.567], [7.319, 7.953, 20.444], [2.62, 0.39, 19.111], [3.945, 3.22, 20.556], [5.808, 5.115, 24.577], [0.553, 2.708, 22.572], [2.341, 9.308, 20.338], [4.044, 7.663, 16.818], [5.806, 1.299, 23.053], [9.306, 2.672, 24.525], [2.302, 7.924, 24.522], [5.805, 10.363, 24.58], [2.306, 10.365, 24.581], [4.054, 0.184, 22.761], [7.554, 2.707, 22.569], [0.378, 6.641, 19.016], [9.262, 5.445, 19.461], [7.661, 2.76, 20.393], [0.506, 2.746, 20.45], [4.004, 7.91, 20.118], [4.258, 1.646, 19.295], [9.466, 1.774, 17.39], [0.555, 9.212, 24.152], [7.556, 9.212, 24.15], [9.306, 10.362, 24.581], [5.538, 3.328, 14.87], [7.329, 9.406, 19.018], [5.767, 6.695, 20.868], [8.835, 10.476, 18.136], [9.253, 7.057, 20.931], [7.556, 0.182, 22.763], [2.088, 5.435, 18.965], [6.001, 5.302, 19.001], [9.304, 7.92, 24.519], [0.641, 8.119, 20.379], [2.228, 1.543, 20.936], [7.557, 3.965, 24.15], [6.047, 1.357, 21.004], [9.304, 5.114, 24.579], [4.003, 5.01, 19.505], [0.556, 3.964, 24.156], [2.059, 10.105, 17.336], [5.804, 2.675, 24.521], [6.255, 0.758, 15.36], [0.556, 0.181, 22.762], [0.557, 5.429, 22.763], [2.304, 2.674, 24.526], [9.307, 6.548, 23.05], [4.047, 7.959, 22.567], [9.338, 1.525, 20.82], [4.054, 5.433, 22.762], [10.142, 9.502, 19.294], [2.83, 7.293, 18.449], [5.338, 4.301, 17.385], [1.284, 1.907, 18.625], [2.498, 0.324, 15.659], [1.704, 5.249, 15.195], [2.505, 4.325, 17.193], [5.644, 9.246, 20.787], [8.536, 9.653, 16.369], [5.257, 7.208, 18.397], [1.389, 9.676, 14.639], [2.048, 4.089, 20.554], [4.188, 3.442, 16.224], [2.315, 6.798, 20.875], [7.225, 3.741, 14.157], [5.812, 0.201, 19.514], [6.862, 8.521, 14.5], [0.189, 4.458, 15.988], [0.221, 4.123, 18.686], [9.064, 1.146, 12.365], [4.333, 9.674, 18.704], [3.688, 0.721, 14.137], [8.356, 3.363, 15.372], [7.764, 2.575, 12.698], [8.27, 0.151, 13.827], [5.766, 10.33, 12.443], [5.288, 10.248, 14.35], [1.108, 5.674, 13.436], [0.4, 2.842, 17.097], [1.297, 1.835, 15.766]]}, "structure_after_r2SCAN": {"cell_angstrom": [10.5, 10.5, 30.0], "elements": "O O O O Si O O Si Si Si O O Si O O O O Si Si O O O O O Si Si O Si O O O O O Si Si Si O Si Si Si Si O O O O O O Si O O O O O O O O O O Si Si Si O O Si O O Si O O O Si O O O Hf O O Hf O O O Hf O O Hf O Hf Hf O O O O Hf Hf Hf O O O Hf Hf O O O O O O O Hf Hf Hf Hf O O Hf Hf O O O O Hf O O Hf Hf O Hf O Hf O O O Hf O O O O O O Hf O O O O O O O Ta Ta O O O O O O Ta O Nb Nb O O O Ta O O O O O O Ta O Ta O", "tags": "0100101111100111011011101001101010000000011100100110101000010000011011102121121212222122211211122112222222111111122211111211211212121212222212111111111111111111111111111111", "positions_angstrom": [[6.782, 2.084, 7.657], [8.159, 8.401, 11.021], [2.41, 1.189, 8.454], [6.141, 0.869, 5.417], [0.245, 8.806, 13.275], [6.708, 7.78, 6.685], [5.218, 6.5, 15.36], [0.924, 2.569, 11.431], [10.412, 5.036, 9.931], [6.232, 6.77, 14.154], [2.261, 3.279, 11.982], [4.824, 8.987, 5.538], [7.979, 6.825, 7.103], [4.775, 2.179, 12.038], [4.782, 6.061, 10.151], [3.056, 6.91, 11.989], [10.348, 5.186, 8.339], [2.461, 0.376, 9.864], [8.57, 7.333, 10.027], [9.706, 1.882, 8.059], [1.395, 1.19, 10.743], [10.365, 10.13, 12.482], [9.057, 5.845, 10.414], [5.014, 4.557, 7.854], [5.188, 0.819, 11.27], [10.426, 5.354, 6.723], [1.465, 5.712, 6.272], [1.509, 6.454, 12.038], [2.076, 9.343, 9.511], [2.702, 5.34, 8.549], [1.148, 5.787, 10.625], [10.083, 3.88, 6.167], [10.411, 2.237, 12.652], [9.359, 0.531, 8.894], [7.016, 2.098, 6.044], [4.957, 0.007, 6.145], [5.346, 5.989, 5.595], [6.513, 0.741, 8.514], [1.21, 9.049, 8.177], [5.143, 7.518, 6.205], [9.977, 2.309, 6.513], [5.534, 7.075, 12.68], [0.596, 7.75, 12.126], [0.068, 3.509, 10.404], [9.336, 6.486, 6.228], [7.905, 10.429, 8.532], [3.849, 0.211, 10.62], [2.366, 6.455, 7.422], [0.948, 1.643, 6.178], [4.161, 8.962, 15.411], [6.142, 1.156, 10.013], [7.331, 5.355, 7.293], [9.536, 8.213, 14.182], [8.602, 1.874, 5.704], [3.923, 3.574, 10.043], [1.222, 7.476, 7.967], [6.362, 3.542, 5.644], [3.753, 7.246, 7.068], [2.174, 0.802, 6.858], [4.498, 6.235, 11.77], [5.979, 4.816, 6.574], [10.334, 9.829, 8.452], [5.356, 10.391, 7.743], [4.13, 4.898, 9.17], [1.809, 9.721, 6.83], [2.424, 6.374, 15.749], [3.836, 3.405, 11.664], [3.577, 0.885, 6.038], [9.169, 0.923, 10.466], [4.482, 4.719, 12.35], [8.346, 9.126, 14.783], [8.545, 7.534, 8.423], [7.486, 4.756, 22.461], [3.051, 3.698, 14.497], [2.234, 5.876, 22.757], [9.284, 3.44, 20.604], [5.812, 3.253, 20.29], [9.236, 0.624, 22.759], [7.138, 0.791, 18.523], [7.484, 7.283, 22.269], [7.694, 3.553, 18.612], [3.984, 3.292, 23.857], [3.976, 2.035, 22.274], [5.735, 7.248, 24.22], [2.234, 0.627, 22.759], [7.628, 6.03, 18.694], [5.736, 5.874, 22.752], [3.984, 8.541, 23.855], [2.237, 4.442, 24.287], [7.254, 5.542, 13.945], [3.61, 1.226, 16.386], [0.481, 7.282, 22.271], [7.269, 7.328, 20.162], [2.527, -0.26, 18.814], [3.873, 2.592, 20.277], [5.738, 4.44, 24.281], [0.482, 2.033, 22.276], [2.375, 8.685, 20.105], [3.958, 7.383, 16.725], [5.736, 0.625, 22.757], [9.235, 1.997, 24.229], [2.232, 7.249, 24.227], [5.734, 9.689, 24.284], [2.236, 9.691, 24.285], [3.984, -0.49, 22.465], [7.484, 2.032, 22.273], [0.318, 6.042, 18.735], [9.206, 4.841, 19.18], [7.564, 2.177, 20.092], [0.456, 2.125, 20.137], [3.964, 7.259, 19.931], [4.158, 1.001, 19.031], [9.34, 1.353, 17.155], [0.484, 8.538, 23.856], [7.485, 8.537, 23.854], [9.236, 9.687, 24.286], [5.488, 3.018, 14.614], [7.433, 8.921, 18.941], [5.731, 6.046, 20.616], [8.904, 10.097, 18.14], [9.201, 6.424, 20.64], [7.485, -0.492, 22.467], [2.042, 4.85, 18.71], [5.927, 4.73, 18.749], [9.234, 7.246, 24.223], [0.645, 7.493, 20.1], [2.128, 0.897, 20.636], [7.486, 3.291, 23.854], [5.963, 0.726, 20.717], [9.234, 4.44, 24.283], [3.942, 4.415, 19.267], [0.485, 3.289, 23.86], [2.139, 9.414, 16.988], [5.734, 2.0, 24.225], [6.151, 0.495, 15.335], [0.485, -0.494, 22.466], [0.487, 4.755, 22.467], [2.234, 1.999, 24.231], [9.237, 5.874, 22.754], [3.976, 7.285, 22.271], [9.25, 0.848, 20.313], [3.984, 4.758, 22.466], [10.326, 9.006, 19.07], [2.753, 6.752, 18.287], [5.278, 3.719, 17.164], [1.198, 1.267, 18.3], [2.512, -0.204, 15.334], [1.714, 4.852, 15.02], [2.484, 3.818, 16.931], [5.564, 8.616, 20.47], [8.555, 9.301, 16.36], [5.188, 6.666, 18.229], [1.492, 9.132, 14.24], [1.985, 3.454, 20.274], [4.122, 2.94, 15.967], [2.245, 6.139, 20.626], [7.189, 3.572, 14.105], [5.758, -0.401, 19.217], [6.885, 8.321, 14.447], [0.205, 3.941, 15.708], [0.195, 3.534, 18.418], [9.017, 0.971, 12.362], [4.318, 9.085, 18.313], [3.7, 0.377, 13.894], [8.204, 3.186, 15.421], [7.747, 2.414, 12.677], [8.281, -0.015, 13.89], [5.895, 10.35, 12.326], [5.362, 9.979, 14.19], [1.182, 5.495, 13.307], [0.33, 2.3, 16.793], [1.144, 1.18, 15.496]]}, "run_times": ["melt and quench of 2 cells with the learned potential PET-MAD, 64 runs (172 atoms): 3,466 to 6,627 s each on 4 vCPUs (AMD EPYC, Intel Xeon).", "r²SCAN relaxation, 128 runs (172 atoms): 137 to 808 s each on 16 vCPUs (AMD EPYC, Intel Xeon).", "HSE06 single point, 4 runs (172 atoms): 474 to 618 s each on 16 vCPUs (AMD EPYC)."]}